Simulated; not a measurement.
{"material": "amorphous Zr₄₉Y₃₁Hf₂₀ oxynitride with 11% N", "family": "amorphous high-κ oxides", "design": {"base": "Zr", "second": "Y", "second_percent": 31, "third": "Hf", "third_percent": 20, "fourth": null, "fourth_percent": 0, "nitrogen": 11}, "nominal_atomic_percent": {"Hf": 7.28, "N": 7.0, "O": 56.62, "Y": 11.28, "Zr": 17.83}, "method": "One cell of this glass, which learned potentials quenched from the melt and DFT then relaxed. One cell's values scatter about the glass's. Springs kept the hot anions from pairing. So fast a quench leaves more disorder than a real glass has, and the composition may really crystallise or unmix. VASP then calculated the cells in r²SCAN+rVV10 at one k-point, without spin. A cell counts as relaxed if no force is over 0.15 eV/Å. A learned potential proposes how the ions follow a strain or a field, and directions in which it slides are pinned. That can leave one cell's modulus a fifth too high. The moduli are Voigt's averages, an upper bound. Neighbours are counted within 1.32 times the cation's usual distance to its three nearest anions, and their means are over the cations. The mean bond length averages each kind of bond's median. The formation energy is from the elements' crystals and molecules, whose runs had their own cutoff and k-meshes, with no correction. The electrons' responses are plain r²SCAN's. The spectrum is of independent electrons on a finer mesh, with the empty bands raised by HSE06's shift. Tauc's line is fitted where α is 30,000 to 200,000 per cm, and no gap is given where it ends well below the cells' lowest transitions. The index is at 633 nm, from ε∞ in a finite field, with that spectrum's dispersion.", "check_against_measurements": {"summary": "Against measurements on dense films and bulk glasses of oxides and oxynitrides, this method's mean error, and its root-mean-square error in a change, were: density 1% low and 5% (45 cases); Young's modulus 18% low and 21% (29 cases); index 1% high and 3% (34 cases); dielectric constant κ 3% low and 37% (76 cases); Tauc gap 13% low and 23% (31 cases, and 1 with no value). Over amorphous materials of all sorts, they were 1% high and 2% for 50 bond lengths, and 1% high and 13% for 53 coordination numbers. No formation energy or thermal conductivity was compared.", "properties": {"density": {"bar": "met", "least_change_taken_as_resolved": "12%"}, "Young's modulus": {"bar": "missed, with an error in a change of 21% (23% among films), against a bar of 11% and 64% for predicting no change", "least_change_taken_as_resolved": "26%"}, "refractive index": {"bar": "missed, with an error in a change of 4.1% among films, against a bar of 3.5% and 19% for predicting no change", "least_change_taken_as_resolved": "7%"}, "dielectric constant κ": {"bar": "missed, with an error in a change of 37% (45% among films), against a bar of 15% and 90% for predicting no change", "least_change_taken_as_resolved": "57%"}, "Tauc gap": {"bar": "missed, with an error in a change of 23%, against a bar of 9% and 39% for predicting no change", "least_change_taken_as_resolved": "26%"}, "mean bond length": {"bar": "missed, with an error in a change of 2.7% among films, against a bar of 2% and 22% for predicting no change", "least_change_taken_as_resolved": "4%"}, "mean coordination number": {"bar": "missed, with an error in a change of 13% (15% among films), against a bar of 10% and 69% for predicting no change", "least_change_taken_as_resolved": "17%"}}}, "known_limit": "In the comparison with measurements, five of nine films with much La or Zr had a calculated κ of 1.6 to 1.8 times the measured one, though two of LaLuO₃ had a third too little. So a rise in κ that comes from adding either may not be real.", "atoms_in_the_cell": {"Hf": 7, "N": 7, "O": 56, "Y": 11, "Zr": 18}, "density_g_per_cm3": 6.399, "youngs_modulus_gpa": 131.223, "mean_coordination": 6.5, "mean_bond_length_angstrom": 2.206, "formation_energy_ev_per_atom": -3.495, "static_dielectric_constant": 25.98, "refractive_index": 2.23, "tauc_gap_ev": 3.862, "bulk_modulus_gpa": 105.219, "shear_modulus_gpa": 50.777, "electronic_dielectric_constant": 4.764, "hse06_gap_between_levels_at_gamma_ev": 4.014, "failures": [], "structure_from_the_learned_potential": {"cubic_cell_side_angstrom": 10.817, "positions_angstrom": {"Hf": [[1.11, 7.293, 7.495], [4.559, 0.619, 0.703], [0.908, 2.791, 0.405], [6.184, 6.484, 9.24], [4.696, 1.85, 5.796], [9.029, 3.098, 2.357], [10.342, 9.111, 2.31]], "N": [[9.75, 4.786, 1.386], [2.966, 7.006, 6.252], [6.718, 2.907, 5.659], [10.264, 3.218, 9.838], [0.978, 9.027, 0.775], [7.129, 4.04, 2.833], [6.257, 5.738, 6.711]], "O": [[8.341, 5.814, 4.764], [2.778, 1.356, 5.005], [8.066, 6.194, 8.674], [2.928, 0.49, 1.801], [4.301, 9.097, 1.015], [6.326, 8.624, 5.771], [9.884, 6.593, 7.03], [0.827, 3.568, 6.288], [5.579, 0.579, 4.523], [5.439, 4.581, 9.123], [10.532, 0.815, 5.751], [10.715, 9.038, 8.449], [4.717, 3.322, 4.231], [10.489, 1.841, 1.784], [7.204, 5.584, 0.263], [7.709, 3.216, 9.431], [4.307, 6.822, 10.28], [4.6, 2.206, 10.217], [5.685, 10.417, 9.9], [10.558, 6.382, 9.841], [0.264, 0.887, 10.222], [6.778, 8.071, 10.385], [6.129, 0.131, 1.958], [0.873, 10.221, 3.357], [2.669, 7.113, 2.246], [8.193, 1.436, 3.697], [9.262, 7.766, 1.083], [2.158, 2.699, 9.471], [4.466, 4.886, 1.211], [2.631, 5.059, 4.165], [8.935, 3.646, 6.931], [7.819, 2.133, 0.957], [1.915, 2.86, 2.35], [3.576, 3.147, 7.109], [9.893, 3.276, 4.291], [4.269, 0.027, 7.013], [0.839, 6.011, 5.619], [5.146, 6.284, 4.116], [1.768, 0.483, 7.868], [0.164, 7.37, 3.168], [0.784, 8.789, 6.079], [8.594, 9.966, 2.451], [6.722, 8.046, 2.433], [7.887, 0.097, 6.061], [5.709, 1.836, 7.759], [1.806, 4.668, 0.525], [8.952, 8.661, 5.22], [8.621, 10.248, 10.485], [5.32, 8.1, 8.115], [2.4, 8.422, 8.789], [3.121, 8.869, 4.151], [4.845, 2.378, 1.839], [9.211, 1.011, 8.101], [3.172, 10.695, 9.983], [8.201, 8.863, 7.754], [1.993, 5.469, 8.128]], "Y": [[0.377, 2.185, 7.965], [6.423, 10.251, 7.675], [3.256, 4.723, 9.772], [0.69, 6.476, 1.044], [0.886, 1.571, 3.799], [2.449, 10.226, 5.899], [9.104, 8.09, 9.663], [4.835, 7.002, 1.77], [8.197, 6.256, 2.253], [6.187, 3.613, 0.368], [7.219, 9.822, 4.157]], "Zr": [[4.947, 7.212, 5.996], [1.993, 7.098, 4.256], [3.482, 3.924, 2.662], [7.199, 9.522, 0.938], [4.209, 8.791, 9.71], [6.763, 3.656, 7.693], [9.178, 4.882, 10.128], [9.794, 9.874, 6.638], [3.633, 1.462, 8.604], [8.648, 1.916, 5.637], [8.992, 1.466, 10.095], [8.066, 7.213, 6.487], [1.2, 10.018, 9.724], [10.038, 4.842, 5.683], [2.544, 9.449, 2.202], [2.48, 4.705, 6.275], [6.429, 4.749, 4.651], [6.279, 1.98, 3.205]]}}, "structure_relaxed_by_dft": {"cubic_cell_side_angstrom": 10.807, "positions_angstrom": {"Hf": [[1.097, 7.261, 7.52], [4.546, 0.62, 0.712], [0.915, 2.787, 0.407], [6.171, 6.486, 9.24], [4.697, 1.848, 5.788], [9.032, 3.079, 2.358], [10.328, 9.099, 2.322]], "N": [[9.744, 4.782, 1.378], [2.965, 6.948, 6.28], [6.714, 2.91, 5.646], [10.253, 3.216, 9.825], [0.986, 9.017, 0.789], [7.116, 4.043, 2.81], [6.243, 5.741, 6.674]], "O": [[8.337, 5.814, 4.746], [2.777, 1.36, 4.998], [8.047, 6.173, 8.651], [2.89, 0.494, 1.777], [4.299, 9.105, 1.019], [6.341, 8.627, 5.766], [9.867, 6.602, 7.025], [0.816, 3.549, 6.262], [5.574, 0.581, 4.518], [5.438, 4.582, 9.105], [10.53, 0.816, 5.747], [10.703, 9.029, 8.451], [4.702, 3.328, 4.241], [10.479, 1.815, 1.777], [7.202, 5.59, 0.251], [7.7, 3.2, 9.428], [4.308, 6.819, 10.271], [4.604, 2.205, 10.205], [5.693, 10.418, 9.909], [10.567, 6.392, 9.811], [0.263, 0.895, 10.211], [6.783, 8.072, 10.362], [6.114, 0.132, 1.969], [0.883, 10.193, 3.386], [2.67, 7.134, 2.253], [8.192, 1.433, 3.694], [9.266, 7.757, 1.085], [2.154, 2.682, 9.483], [4.465, 4.885, 1.2], [2.606, 5.051, 4.155], [8.923, 3.646, 6.937], [7.793, 2.121, 0.975], [1.899, 2.865, 2.353], [3.564, 3.131, 7.12], [9.882, 3.277, 4.278], [4.262, 0.03, 7.012], [0.836, 6.003, 5.632], [5.124, 6.288, 4.08], [1.761, 0.467, 7.867], [0.167, 7.358, 3.173], [0.796, 8.762, 6.088], [8.585, 9.971, 2.432], [6.725, 8.046, 2.427], [7.883, 0.099, 6.052], [5.714, 1.828, 7.742], [1.823, 4.668, 0.54], [8.957, 8.663, 5.187], [8.62, 10.234, 10.462], [5.315, 8.101, 8.105], [2.391, 8.409, 8.793], [3.149, 8.848, 4.184], [4.817, 2.377, 1.847], [9.206, 1.007, 8.085], [3.178, 10.687, 9.972], [8.203, 8.859, 7.735], [1.956, 5.427, 8.13]], "Y": [[0.384, 2.183, 7.952], [6.426, 10.246, 7.659], [3.258, 4.708, 9.758], [0.692, 6.477, 1.047], [0.893, 1.572, 3.805], [2.438, 10.22, 5.904], [9.086, 8.083, 9.647], [4.83, 7.0, 1.769], [8.188, 6.251, 2.263], [6.18, 3.615, 0.371], [7.204, 9.823, 4.137]], "Zr": [[4.926, 7.222, 5.951], [1.986, 7.088, 4.273], [3.473, 3.926, 2.65], [7.189, 9.53, 0.925], [4.206, 8.788, 9.697], [6.769, 3.665, 7.688], [9.174, 4.886, 10.106], [9.794, 9.856, 6.629], [3.64, 1.455, 8.595], [8.645, 1.912, 5.64], [8.977, 1.467, 10.082], [8.05, 7.21, 6.452], [1.197, 10.015, 9.717], [10.03, 4.834, 5.681], [2.538, 9.435, 2.222], [2.481, 4.694, 6.268], [6.41, 4.744, 4.633], [6.28, 1.978, 3.19]]}}, "run_times": ["melt and quench on the learned potential PET-MAD-S 1.6 (with VASP's single points, to correct its pressure), 6 runs (99 atoms): 6,630 to 11,211 s each on 4 vCPUs (AMD EPYC).", "r²SCAN+rVV10 relaxation in VASP, 6 runs (99 atoms): 429 to 625 s each on 16 vCPUs (AMD EPYC, Intel Xeon).", "r²SCAN response to a field in VASP, 4 runs (99 atoms): 1,592 to 2,504 s each on 16 vCPUs (AMD EPYC, Intel Xeon).", "r²SCAN+rVV10 force constants in VASP, 4 runs (99 atoms): 523 to 747 s each on 16 vCPUs (AMD EPYC).", "r²SCAN+rVV10 elastic constants in VASP, 6 runs (99 atoms): 1,106 to 1,250 s each on 16 vCPUs (AMD EPYC).", "HSE06 levels in VASP, 4 runs (99 atoms): 286 to 397 s each on 16 vCPUs (AMD EPYC).", "r²SCAN optical spectrum in VASP, 4 runs (99 atoms): 578 to 1,502 s each on 16 vCPUs (AMD EPYC, Intel Xeon)."]}